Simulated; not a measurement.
{"formula": "Y2Ir5InGa2", "space_group": "P4/mbm", "property": "orbital make-up of the electronic states", "method": {"name": "r²SCAN, with Löwdin's projections of the states", "program": "our DFT code", "known_error": "In our tests on 61 crystals, our DFT code and VASP agreed within 0.05 eV on a centre and 1 point on a share nine times in ten, but another choice of orbitals often changes a share by 10 to 60% of itself, and typically moves a centre by 0.1 eV, or by 0.3 for an early metal's d and 0.7 for a metal's p."}, "notes": ["Our DFT code projects the states on free atoms' orbitals, made orthogonal by Löwdin's method, and our own script averages over energy, so counts and shares are approximate.", "A shell's centre is the mean energy of the middle 80% of its filled states, over all its element's atoms, and its marks are the means around their 10% and 90% points. Its count includes its share of the bonds, so a formally empty shell has one too.", "Energies are from the Fermi level, and states are counted down to −12 eV, or −17 for Y 4d, In 5s, In 5p, Ga 4s and Ga 4p. A shell may have gaps between its marks, so its centre is a mean and needn't be a level. Weight in a distant band can pull a mark far out, and the centre too.", "Densities of states are of both spins, and are converged to about 5%, except beside narrow peaks and in dips. Those at the Fermi level are averaged over about 0.1 eV, so beside a steep edge they take in its tail.", "The rest of the states lies in shells that aren't named, such as most elements' outer s, or in no orbital, as between the atoms. Most metals' empty p shells aren't projected on, so their neighbours' counts and shares take in part of that weight.", "The d shell of Y is wide enough to take in part of the neighbours' states, so its weight in the filled states and at the Fermi level can be too high.", "These states are calculated without spin–orbit coupling, which would split In 5p and Ir 5d."], "structure": {"cell": {"a": 9.724, "c": 3.632}, "sites": [["Y", "4g", 0.175, 0.675, 0], ["Ir", "2c", 0, 0.5, 0.5], ["Ir", "8j", 0.0673, 0.2098, 0.5], ["In", "2a", 0, 0, 0], ["Ga", "4g", 0.3765, 0.8765, 0]], "relaxed_in": "r²SCAN", "starting_structure": "a calculated one from the Alexandria database"}, "values": {"filled_shells": {"Y 4d": {"electrons_per_atom": 2.0, "centre_eV": -2.89, "lower_mark_eV": -6.6, "upper_mark_eV": -0.7}, "Ir 5d": {"electrons_per_atom": 8.1, "centre_eV": -2.41, "lower_mark_eV": -4.5, "upper_mark_eV": -0.8}, "In 5s": {"electrons_per_atom": 1.1, "centre_eV": -6.33, "lower_mark_eV": -8.1, "upper_mark_eV": -3.5}, "In 5p": {"electrons_per_atom": 2.2, "centre_eV": -3.27, "lower_mark_eV": -6.4, "upper_mark_eV": -0.7}, "Ga 4s": {"electrons_per_atom": 1.1, "centre_eV": -7.81, "lower_mark_eV": -9.5, "upper_mark_eV": -3.6}, "Ga 4p": {"electrons_per_atom": 2.2, "centre_eV": -3.87, "lower_mark_eV": -6.6, "upper_mark_eV": -1.1}}, "states_at_the_fermi_level_per_eV_per_atom": 0.41, "mean_states_per_eV_per_atom_in_ranges_from_the_fermi_level": {"−1.5 to 0 eV": 0.99, "−0.3 to 0 eV": 0.53, "0 to 0.3 eV": 0.27, "0 to 1.5 eV": 0.28}, "shares_at_the_fermi_level_percent": {"Ir 5d": 52, "Y 4d": 14, "Ga 4p": 11, "In 5p": 8, "Ga 4s": 1, "In 5s": 1, "the rest": 13}, "states_at_the_fermi_level_per_eV_per_atom_of_its_element": {"Y 4d": 0.29, "Ir 5d": 0.43, "In 5s": 0.038, "In 5p": 0.34, "Ga 4s": 0.027, "Ga 4p": 0.22}}, "ground_state": {"method": "r²SCAN", "program": "our DFT code", "energy_above_hull_meV_per_atom": 57, "magnetic_order": "none"}, "notes_on_the_results": {"notes": ["Within 1.5 eV of the Fermi level the density of states, per eV and atom and averaged over about 0.1 eV, is highest (1.45) at −1.35 eV. Within 1.5 eV of the Fermi level it is lowest (0.16) at +0.30 eV."]}, "run_times": {"this_property": ["Our DFT code, r²SCAN single point with density of states (20 atoms, 160 k-points, 882-point k-mesh for the density of states): 3.5 min on 16 vCPUs (Intel Xeon)."]}}